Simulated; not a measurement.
{"formula": "C30H18N4", "space_group": "P-1", "property": "orbital make-up of the electronic states", "method": {"name": "r²SCAN+rVV10, with Löwdin's projections of the states", "program": "our DFT code", "known_error": "In our tests on 61 crystals, our DFT code and VASP agreed within 0.05 eV on a centre and 1 point on a share nine times in ten, but another choice of orbitals often changes a share by 10 to 60% of itself, and typically moves a centre by 0.1 eV, or by 0.3 for an early metal's d and 0.7 for a metal's p."}, "notes": ["Our DFT code projects the states on free atoms' orbitals, made orthogonal by Löwdin's method, and our own script averages over energy, so counts and shares are approximate.", "A shell's centre is the mean energy of the middle 80% of its filled states, over all its element's atoms, and its marks are the means around their 10% and 90% points. Its count includes its share of the bonds, so a formally empty shell has one too.", "What a shell has below the lowest energy that is counted, as in the 2s bands of N, O and F, is left out, so its count can be short.", "Energies are from the valence-band top, and states are counted down to −12 eV. A shell may have gaps between its marks, so its centre is a mean and needn't be a level. Weight in a distant band can pull a mark far out, and the centre too.", "The shares of the highest filled and the lowest empty state are means over any states that are degenerate with them. Those within 0.3 eV can differ, since a flatter band nearby can outweigh that state.", "The rest of the states lies in shells that aren't named, such as most elements' outer s, or in no orbital, as between the atoms."], "caution": "The crystal's structure or ground state is in some doubt; see the notes after the results.", "structure": {"cell": {"a": 6.616, "b": 8.92, "c": 9.233, "alpha": 105.47, "beta": 100.3, "gamma": 95.28}, "sites": [["C", "2i", 0.0109, 0.1464, 0.4753], ["C", "2i", 0.0346, 0.98, 0.652], ["C", "2i", 0.0478, 0.1348, 0.6294], ["C", "2i", 0.0683, 0.9539, 0.8071], ["C", "2i", 0.0953, 0.2748, 0.749], ["C", "2i", 0.1074, 0.4225, 0.7177], ["C", "2i", 0.1399, 0.2904, 0.9084], ["C", "2i", 0.3741, 0.7024, 0.1487], ["C", "2i", 0.3972, 0.8588, 0.1495], ["C", "2i", 0.3999, 0.6622, 0.2859], ["C", "2i", 0.451, 0.7791, 0.4273], ["C", "2i", 0.447, 0.9801, 0.2882], ["C", "2i", 0.4748, 0.94, 0.4291], ["C", "2i", 0.4792, 0.7427, 0.5705], ["C", "2i", 0.4711, 0.1422, 0.2932], ["H", "2i", 0.0448, -0.0039, 0.1286], ["H", "2i", 0.0186, 0.2626, 0.4588], ["H", "2i", 0.0536, 0.8285, 0.7956], ["H", "2i", 0.222, 1.0103, 0.8752], ["H", "2i", 0.3343, 0.6106, 0.0401], ["H", "2i", 0.3752, 0.8881, 0.0416], ["H", "2i", 0.3775, 0.5393, 0.2827], ["H", "2i", 0.4566, 0.6202, 0.5686], ["H", "2i", 0.4483, 0.1729, 0.186], ["N", "2i", 0.1193, 0.5446, 0.6956], ["N", "2i", 0.1811, 0.3153, 0.0409]], "relaxed_in": "r²SCAN+rVV10", "starting_structure": "a measured one from the Crystallography Open Database"}, "values": {"filled_shells": {"C 2p": {"electrons_per_atom": 2.7, "centre_eV": -5.15, "lower_mark_eV": -9.8, "upper_mark_eV": -1.7}, "H 1s": {"electrons_per_atom": 0.7, "centre_eV": -5.65, "lower_mark_eV": -9.5, "upper_mark_eV": -3.2}, "N 2p": {"electrons_per_atom": 3.5, "centre_eV": -3.84, "lower_mark_eV": -5.0, "upper_mark_eV": -2.4}}, "shares_within_0.3_eV_of_the_valence_band_top_percent": {"C 2p": 98, "N 2p": 1, "the rest": 1}, "shares_within_0.3_eV_of_the_conduction_band_bottom_percent": {"C 2p": 72, "N 2p": 26, "H 1s": 1, "the rest": 1}, "shares_of_the_highest_filled_state_percent": {"C 2p": 98, "N 2p": 2, "the rest": 1}, "shares_of_the_lowest_empty_state_percent": {"C 2p": 69, "N 2p": 29, "H 1s": 1, "the rest": 1}}, "ground_state": {"method": "r²SCAN+rVV10", "program": "our DFT code", "energy_above_hull_meV_per_atom": 251, "magnetic_order": "none"}, "notes_on_the_results": {"notes": ["The remaining notes are on the crystal's structure and ground state.", "Its volume ends 8% smaller than in the measured structure from which it began. The calculation leaves out thermal and zero-point expansion.", "In our tests on crystals of molecules, so narrow a gap in r²SCAN+rVV10 was typically 25 to 40% narrower than HSE06's, which may itself be too narrow."]}, "run_times": {"this_property": ["Our DFT code, r²SCAN+rVV10 single point with density of states (52 atoms, 80 k-points, 441-point k-mesh for the density of states): 1.9 min on 16 vCPUs (AMD EPYC)."]}}